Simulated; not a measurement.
{"what": "The least recoil energy that knocks InBr off a surface, as in sputtering and in the ion step of plasma atomic layer etching", "surface": "a rearranged form of amorphous InGaZnO₄ with OH, then modified (OH replaced by Br: 8 in the cell, or 6.9 per nm²)", "kick": "It's given to the group InBr, led by its In, along the outward normal. All its atoms get the same velocity, whereas a real collision usually hits one. Of a recoil of the In alone, only 59% would be the motion of the group as a whole, so its threshold could be quite different.", "series": "Other records change the material, its ending, the modifier, its coverage, the kicked atoms or the angle.", "method": "Born–Oppenheimer molecular dynamics in plane-wave PAW DFT, with r²SCAN in VASP, a cutoff of 400 eV and no dipole correction. It has Γ alone, Gaussian smearing of 0.08 eV, whose free energy it follows, and the PAW files Br, Ga_d, H, In_d, O and Zn.", "search": "The kicked atoms are given one common velocity, and the rest start still, at 0 K. Velocity Verlet moves them on VASP's forces, with no thermostat and a time step that keeps each move under about 0.1 Å. As bonds stretch, the electrons are solved again from spin-polarised starts, and a lower state is taken. A trial near the threshold then goes back to about where that state became the lower. The energy that it still gains is added to the outward motion of the kicked atoms and their ligands. A trial ends once the leading atom has turned back, or has come clear, with whatever it carries, by 2.5 Å more than the covalent radii's sum and at least 4 Å, or by 0.8 Å less once it's over the whole slab and pulled by under 0.2 eV/Å. One that does neither in 1.6 ps or 700 steps, or that nears the slab's next image, counts as not leaving. One that is clear counts as leaving if it has energy to spare. That is its kinetic energy along the normal, less the binding that remains and the numerical drift of the total energy, of which a hot molecule, or one with atoms that weren't kicked, is charged only its rise's share. The binding comes from the slab and the fragment calculated apart, each neutral and as it stands. Kicks are tried until one that takes it off and one that doesn't lie within 6%. That assumes that a stronger kick never does less, which can fail where the atom runs into others or can take them with it. Where that seemed likely, a weaker kick was tried too.", "limits": "This is one site and one direction, and counts only the first flight. What leaves is taken to be neutral, and the electrons stay in their lowest state that was found. Their total spin is free to change, which a real flight may be too quick for, and would then cost more. There are no vibrations, which would spread the threshold, and no spin–orbit coupling, which would lower it for a heavy open-shell atom. It isn't the ion energy at which sputtering begins, since an ion passes on only part of its energy, and that has to be turned outwards.", "check_against_measurements": "Three thresholds in r²SCAN were checked against electron-beam damage. A threshold's largest part is the energy to free an atom, which was checked by 24 elements' cohesive energies, without zero-point or spin–orbit terms. In r²SCAN those are a mean of 0.36 eV (6%) off, and the differences between elements 0.51 eV (25%), of which 94% have the right sign. The three thresholds meet the marks that were set beforehand, and those differences miss theirs, of 20%. Neither check has a surface of this sort, so it's unchecked.", "slab": "Ga₁₂In₁₂Zn₁₂Br₈H₆O₄₇, over 116 Å². The slab was cut from a glass that the learned potential PET-MAD-S 1.6 quenched from the melt, and that r²SCAN+rVV10 relaxed to zero stress. Its lower part is held, and carries three split water molecules. That potential placed the water, and annealed the slab, and r²SCAN+rVV10 then chose among several forms. This is one patch of 1.2 nm² of one glass, whose sites differ from each other and from other patches'. All that, and any count in its name, describes the surface as it was first made. A further search with nothing added, on learned potentials and then in DFT, found a rearranged form, which is the start here. Its energy against the first, in eV a cell, is -0.44 in r²SCAN+rVV10, -0.20 in RPBE and -0.43 in rev-vdW-DF2. Back bonds broken: 3 Ga–O, 2 In–O and 1 Zn–O. New ones: 2 In–O, 1 Ga–O and 1 Zn–O. A real surface needn't have this form. The modified layer is the lowest, in r²SCAN+rVV10 in our DFT code, of those that learned potentials proposed after 8,922 trial structures. A plasma leaves a layer that is less ordered, and often thicker. Its lattice is r²SCAN+rVV10's, from our DFT code. Its free atoms were relaxed in r²SCAN in VASP, to a largest force of 0.03 eV/Å.", "threshold_in_r²SCAN": {"eV": 8.66, "between_eV": [8.432, 8.896], "found": "as the middle of those two kicks, to within 2.7%", "the_In_leaves_just_above_it_as": "InBr₂"}, "the_kicked_atoms": {"about": "In r²SCAN, before the kick. Bonds are judged by distance, up to 1.25 times the covalent radii's sum, but none is counted between a compound's cations, and only one for an H on a non-metal. Bader's charges scatter by about 0.1 e between like atoms.", "kicked_mass_Da": 194.7, "depth_of_the_In_under_the_highest_atom_Å": 1.83, "bonds_to_the_rest_Å": {"In–O": [2.07, 2.22, 2.29], "In–Br": [2.85, 2.98]}, "bonds_within_the_group_Å": {"In–Br": [2.48]}, "in_the_way": "Going straight, a kicked In would pass 2.59 Å from Br 96. They're 2.99 Å apart at rest, and their covalent radii sum to 2.62. That atom is carried off too.", "Bader_charges_e": {"the_kicked_In": 1.7, "the_whole_group": 1.2, "mean_of_the_atoms_that_hold_it": {"Br": -0.53, "O": -1.27}}, "the_slab's_gap_on_these_k_points_eV": 1.9}, "frozen_removal_energy": {"about": "The energy to take the kicked atoms far away with every atom frozen, theirs and the slab's, as single points on the r²SCAN structure. The slab and the free atoms are each neutral, and each the lowest that a few starting spins led to. The other methods start from r²SCAN's electronic states, and only rVV10 has long-range dispersion. Nothing relaxes, so it's more than a desorption energy.", "eV": {"r²SCAN": 6.59, "r²SCAN+rVV10": 7.03, "PBEsol": 6.29, "RPBE": 4.71, "HSE06": 6.7}, "the_methods": "agree that it costs energy", "spread_eV": 2.32, "spread_%_of_r²SCAN's": 35.1, "moments_in_r²SCAN_μB": {"free InBr": 0, "the slab that is left": 2.0}}, "trials_in_r²SCAN": [{"kick_eV": 8.432, "outcome": "the In turned back", "after_fs": 896, "steps_calculated": 300, "highest_rise_of_the_group's_centre_Å": 4.18, "gained_by_changes_of_spin_state_eV": 0.01, "drift_of_the_total_energy_%_of_the_kick": 5.9}, {"kick_eV": 8.896, "outcome": "InBr₂ leaves", "after_fs": 485, "steps_calculated": 163, "highest_rise_of_the_group's_centre_Å": 5.85, "kinetic_energy_along_the_normal_eV": 0.57, "binding_that_remains_eV": 0.18, "spare_eV": 0.31, "gained_by_changes_of_spin_state_eV": 0.02, "drift_of_the_total_energy_%_of_the_kick": 2.2}, {"kick_eV": 9.529, "outcome": "InBr₂ leaves", "after_fs": 392, "steps_calculated": 132, "highest_rise_of_the_group's_centre_Å": 6.02, "kinetic_energy_along_the_normal_eV": 1.4, "binding_that_remains_eV": 0.12, "spare_eV": 1.21, "gained_by_changes_of_spin_state_eV": 0.01, "drift_of_the_total_energy_%_of_the_kick": 1.4}], "the_slowest_flight_that_left": {"about": "In r²SCAN, after the kick of 8.896 eV. The rise, the kinetic energy and the pull are along the normal, for the centre of mass of the kicked atoms with any ligands that hung on them, less any that have broken away. Their moment is that within the PAW spheres, which hold only part of it.", "columns": ["fs", "rise_Å", "kinetic_energy_eV", "the_cell's_potential_energy_eV", "pull_back_eV_per_Å", "moment_μB"], "rows": [[20.04, 0.58, 7.68, 1.07, 3.16, 0.0], [38.04, 1.05, 6.12, 2.27, 3.4, 0.0], [59.04, 1.53, 4.56, 3.37, 3.08, 0.0], [83.04, 2.0, 3.27, 4.24, 2.34, 0.0], [116.04, 2.54, 2.2, 5.16, 1.69, 0.0], [152.04, 3.02, 1.52, 5.74, 1.29, 0.14], [197.04, 3.52, 1.06, 6.13, 0.48, 0.18], [248.04, 4.03, 0.91, 6.01, 0.49, 0.34], [305.03, 4.52, 0.62, 5.74, 0.58, 0.45], [374.03, 5.02, 0.56, 6.27, -0.61, 0.47], [437.03, 5.52, 0.57, 6.37, 0.54, 0.45]], "hardest_pull_eV_per_Å": 3.4, "at_a_rise_of_Å": 1.05, "as_InBr₂_comes_clear": {"angle_from_the_normal_deg": 44, "kinetic_energy_of_its_sideways_motion_eV": 0.53, "kinetic_energy_of_its_rotation_and_vibration_eV": 0.22, "kinetic_energy_of_the_slab_eV": 1.34, "largest_move_of_an_atom_of_the_slab_Å": 1.19}}, "tests_of_the_method": {"The frozen removal energy in r²SCAN on a shifted 2×2 mesh": {"eV": 6.64, "difference_eV": 0.05, "difference_%": 0.7}}, "structure": {"about": "In Å, with atoms counted from 0.", "cell": [[10.829, 0.0, 0.0], [0.318, 10.751, 0.0], [0.0, 0.0, 25.9]], "symbols": ["O", "O", "Zn", "Zn", "O", "In", "In", "O", "O", "O", "Zn", "O", "O", "In", "Ga", "Ga", "O", "O", "O", "O", "O", "Zn", "O", "In", "In", "O", "O", "O", "O", "In", "O", "In", "Zn", "O", "Ga", "Zn", "In", "O", "Zn", "O", "O", "H", "H", "O", "H", "H", "O", "H", "H", "In", "O", "O", "O", "O", "Ga", "O", "O", "Zn", "O", "O", "Ga", "O", "O", "O", "O", "Ga", "Ga", "In", "Zn", "Zn", "In", "In", "Ga", "O", "O", "Ga", "O", "O", "Zn", "O", "Zn", "O", "O", "O", "O", "Ga", "Ga", "Ga", "O", "Br", "Br", "Br", "Br", "Br", "Br", "Br", "Br"], "positions": [[8.868, 9.608, 3.05], [4.489, 2.702, 5.114], [3.717, 7.121, 3.902], [6.086, 3.032, 4.03], [6.423, 4.947, 3.963], [3.377, 4.463, 5.578], [2.622, 1.39, 5.402], [1.716, 3.176, 5.243], [3.888, 10.652, 4.162], [0.259, 7.92, 5.051], [0.766, 6.134, 4.088], [2.601, 5.678, 4.016], [10.501, 5.272, 5.447], [7.698, 0.346, 4.124], [4.83, 9.322, 5.173], [9.493, 8.29, 4.071], [5.386, 7.717, 4.442], [3.435, 8.628, 6.243], [8.09, 4.944, 6.619], [6.345, 10.305, 5.376], [8.415, 7.617, 5.45], [1.709, 9.127, 5.236], [9.246, 10.39, 5.787], [6.727, 6.307, 5.645], [10.23, 7.105, 6.838], [7.258, 2.042, 5.269], [2.184, 5.177, 7.183], [3.678, 0.929, 7.12], [9.913, 2.411, 6.734], [0.573, 3.853, 6.89], [4.987, 5.459, 6.582], [7.68, 9.351, 6.783], [4.381, 7.154, 7.381], [0.994, 0.127, 5.881], [10.218, 0.599, 6.681], [8.079, 2.971, 6.749], [5.629, 1.426, 6.6], [6.286, 7.765, 7.385], [2.419, 8.978, 7.968], [6.467, 2.804, 7.964], [10.09, 6.826, 2.95], [9.985, 6.903, 2.0], [9.552, 5.044, 5.396], [6.706, 1.677, 2.732], [6.159, 1.301, 2.038], [6.772, 5.285, 3.134], [2.513, 8.651, 3.381], [1.832, 8.44, 2.737], [3.297, 10.146, 3.561], [2.439, 5.513, 9.316], [0.59, 8.458, 7.876], [3.379, 7.385, 8.957], [10.179, 5.547, 8.378], [6.996, 5.754, 9.201], [10.277, 9.286, 9.11], [8.803, 8.303, 8.35], [6.654, 0.121, 7.96], [5.574, 4.549, 8.307], [2.947, 10.168, 9.355], [1.508, 2.234, 8.104], [2.949, 1.245, 8.875], [9.988, 0.294, 8.513], [4.221, 4.521, 9.707], [4.515, 1.618, 9.86], [8.891, 3.326, 9.355], [8.41, 4.872, 8.465], [7.147, 7.612, 9.181], [6.694, 1.315, 9.582], [4.129, 8.758, 10.137], [9.063, 0.712, 12.355], [1.095, 2.799, 12.179], [10.731, 2.081, 9.442], [4.765, 3.176, 10.836], [8.192, 7.834, 10.946], [1.681, 1.468, 10.705], [8.383, 3.388, 11.323], [7.795, 0.129, 10.974], [0.994, 4.023, 10.247], [11.462, 7.953, 11.843], [9.913, 2.247, 11.414], [1.766, 10.382, 11.021], [6.621, 3.013, 10.862], [6.008, 8.828, 10.103], [9.12, 5.145, 11.389], [10.877, 9.485, 10.824], [8.288, 6.564, 12.253], [7.195, 9.359, 11.443], [-0.246, 5.374, 10.279], [0.996, 6.666, 10.504], [7.944, 2.562, 13.676], [0.66, 4.405, 14.014], [9.612, -3.169, 13.707], [3.82, 3.073, 12.962], [6.536, 9.656, 13.62], [6.333, 5.88, 13.187], [3.042, 8.638, 12.401], [11.093, 0.347, 13.666]], "held_atoms": [0, 1, 2, 3, 4, 5, 6, 7, 8, 9, 10, 11, 12, 13, 14, 15, 16, 17, 18, 19, 20, 21, 22, 23, 24, 25, 26, 27, 28, 29, 30, 31, 32, 33, 34, 35, 36, 37, 38, 39, 40, 41, 42, 43, 44, 45, 46, 47, 48], "kicked_atoms": [70, 90], "direction_of_the_kick": [0, 0, 1], "moves_of_over_0.2_Å_by_the_end_of_the_trial_at_8.896_eV": {"O 50": [-0.07, 0.18, -0.15], "O 52": [-0.02, 0.44, 0.21], "O 59": [-0.05, -0.27, -0.08], "Ga 60": [-0.1, -0.19, 0.0], "O 62": [-0.02, -0.05, -0.23], "O 63": [-0.22, -0.14, 0.12], "O 64": [0.08, 0.23, -0.22], "Ga 65": [0.09, 0.33, -0.05], "In 67": [-0.32, -0.22, 0.08], "Zn 68": [-0.14, 0.13, 0.07], "Zn 69": [-0.77, 0.27, 0.24], "In 70": [-0.8, -1.67, 5.73], "In 71": [-0.13, -0.06, 0.2], "Ga 72": [-0.22, 0.01, -0.13], "O 73": [-0.16, -0.04, 0.28], "O 74": [-0.15, -0.09, -0.15], "Ga 75": [-0.28, 0.14, -0.48], "O 76": [-0.61, 0.0, 0.34], "O 77": [-0.14, -0.12, -0.91], "Zn 78": [0.29, -0.25, -0.17], "O 79": [-0.67, -0.14, -0.13], "Zn 80": [-0.37, -0.04, -0.16], "O 81": [-0.23, -0.02, -0.02], "O 84": [-0.07, -0.35, -0.11], "Ga 85": [0.27, -0.17, 0.04], "Ga 86": [-0.24, -0.16, 0.35], "Ga 87": [0.08, -0.32, 0.01], "O 88": [0.26, -0.58, 0.31], "Br 89": [0.66, -0.51, 0.85], "Br 90": [1.01, -3.89, 6.01], "Br 91": [0.56, -0.42, -0.16], "Br 92": [-0.44, 0.45, -0.42], "Br 93": [0.27, -0.27, 0.48], "Br 94": [0.46, -0.36, 0.29], "Br 95": [-0.14, 0.32, 0.07], "Br 96": [0.41, -1.29, 2.77]}}, "run_times": ["r²SCAN relaxation in VASP (97 atoms): 1,063 s on 16 vCPUs (AMD EPYC).", "single point in VASP (r²SCAN), 6 runs (94 to 97 atoms): 234 to 3,356 s each on 16 vCPUs (AMD EPYC, Intel Xeon).", "single points of a free atom or molecule in VASP, in several spin states (r²SCAN), 3 runs (2 to 3 atoms): 50 to 94 s each on 16 vCPUs (AMD EPYC).", "a leg of a r²SCAN trajectory in VASP, 22 runs (97 atoms): 982 to 5,303 s each on 16 vCPUs (AMD EPYC, Intel Xeon).", "single points in VASP (r²SCAN, r²SCAN+rVV10, PBEsol, RPBE), 2 runs (95 to 97 atoms): 364 to 953 s each on 16 vCPUs (AMD EPYC).", "single points of a free atom or molecule in VASP, in several spin states (r²SCAN, r²SCAN+rVV10, PBEsol, RPBE) (2 atoms): 112 s on 16 vCPUs (AMD EPYC).", "r²SCAN single point in VASP, with Bader's charges by critic2 (97 atoms): 207 s on 16 vCPUs (AMD EPYC).", "single points in VASP (r²SCAN, HSE06), 2 runs (95 to 97 atoms): 1,053 to 3,500 s each on 16 vCPUs (AMD EPYC).", "single points of a free atom or molecule in VASP, in several spin states (r²SCAN, HSE06) (2 atoms): 88 s on 16 vCPUs (AMD EPYC)."]}